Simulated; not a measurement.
{"formula": "RbFe(CO3)2", "space_group": "R-3", "property": "magnetic ground state among collinear orders", "method": {"name": "r²SCAN+U (U = 2.5 eV on Fe)", "program": "dft", "known_error": "On oxides and halides with a U in our tests, it told rightly whether a magnet has a net moment or is an antiferromagnet in 158 of 184, missed measured ordered moments by 0.3 μB on average, and gave an order to 10 of 11 that really have none. Its competing phases and elements may have used any of our builds. Put on one zero, their energies agreed within 0.13 meV per atom in nine of ten, but about one magnetic run in fifty ended in another state."}, "notes": ["The moments are spins alone, and a site's is that within a sphere whose radius is about 0.4 of its atom's shortest bond.", "In our tests on oxides, the gap in r²SCAN with a U missed measured ones by 0.5 eV on average, and was about as often too wide as too narrow."], "caution": "Some of these results are doubtful; see the notes after them.", "structure": {"cell": {"a": 4.865, "c": 19.132}, "sites": [["Rb", "3a", 0, 0, 0], ["Fe", "3b", 0, 0, 0.5], ["C", "6c", 0, 0, 0.2254], ["O", "18f", 0.0452, 0.437, 0.8941]], "relaxed_in": "r²SCAN+U (U = 2.5 eV on Fe)", "starting_structure": "a calculated one, made by putting other elements into a structure from the Materials Project or the Crystallography Open Database and relaxing it with the learned potential PET-OMat"}, "values": {"magnetic_order": "antiferromagnetic", "kind_of_order_is_decided_in_this_method": true, "net_moment_μB_per_formula_unit": 0.0, "site_moments_μB": {"Fe": [4.06, -4.06], "O": [0.05, -0.05]}, "list_of_orders": [{"order": "the ground state's order (spins opposed in 2/3 of the Fe–Fe pairs at 4.87 Å and 1/3 at 6.97 Å)", "energy_meV_per_magnetic_atom": -16.7}, {"order": "spins opposed in 2/3 of the Fe–Fe pairs at 4.87 Å and 2/3 at 6.97 Å", "energy_meV_per_magnetic_atom": -16.7}, {"order": "spins opposed in none of the Fe–Fe pairs at 4.87 Å and all at 6.97 Å", "energy_meV_per_magnetic_atom": 0.0}, {"order": "parallel spins", "energy_meV_per_magnetic_atom": 0}]}, "ground_state": {"method": "r²SCAN+U", "program": "dft", "energy_above_hull_meV_per_atom": 0}, "notes_on_the_results": {"notes": ["By their coarse meshes of k-points, the list's energies can be several meV off.", "Spins are opposed in 2/3 of the Fe–Fe pairs at 4.87 Å and in 1/3 at 6.97 Å. The spins form alternating (101) layers, 4.1 Å apart.", "This is the lowest state found from five collinear starts. The list's distances and energies, per Fe, are from rougher runs with fewer k-points, on the structure relaxed from parallel spins. With the full k-points, and relaxed only where that promised a gain, this state lies 16.7 meV per Fe below parallel spins. Relaxing this order promised next to no gain, so its structure is the one to which the parallel start relaxed. The list leaves out the state without moments, which lies at +2921.", "By our own fit to the orders' energies, the Fe–Fe pairs at 4.87 Å favour opposed spins, yet this order has 1/3 of them parallel. So a non-collinear order, which this search leaves out, may be lower."]}}